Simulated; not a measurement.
{"formula": "Mg2GaPN4", "space_group": "Pmn2_1", "property": "point defect", "of": {"defect": "N on Ga's site"}, "method": {"name": "HSE06 supercell at one k-point, with the atoms held where r²SCAN left them after a search in PBEsol, and corrected for its size", "program": "VASP 6.6.1, with our DFT code for the band gap and the permittivities, and pydefect 0.10.1 for the correction", "known_error": "This sort of defect wasn't checked systematically, but donors' levels deeper than 0.1 eV were 0.3 eV from measured ones on average, and anion vacancies' 0.5 eV."}, "notes": ["Charges from +2 to −2 were calculated, in a supercell of 64 atoms whose images lie 9.8 Å apart. There, at one mean-value k-point, away from Γ, VASP relaxed 20 defect structures with PBEsol, and then, with r²SCAN, the best at each charge that the defect held. A relaxation stops, often at its first step in the second functional, once it is predicted to gain under 4 meV more in the first or 8 meV in the second, and that gain is counted. One that runs out of steps may have up to 50 meV left. The size correction (after Kumagai and Oba) uses a static permittivity of 7.3 to 9.7 by axis.", "Only the nearest neighbours are listed, so longer bonds may be left out.", "The remaining notes are on the crystal's structure and ground state.", "The gap in r²SCAN is typically 20 to 30% too narrow, by our tests."], "caution": "Some of these results are doubtful; see the notes after them.", "values": {"host_band_gap_eV": 4.05, "stable_charges": null, "transition_levels": [{"charges": "+2/+1", "above_valence_band_eV": 0.59, "below_conduction_band_eV": 3.46}, {"charges": "+1/0", "above_valence_band_eV": 1.13, "below_conduction_band_eV": 2.92}, {"charges": "0/-1", "above_valence_band_eV": null, "below_conduction_band_eV": null}, {"charges": "-1/-2", "above_valence_band_eV": null, "below_conduction_band_eV": null}]}, "structure": {"cell": {"a": 6.144, "b": 5.633, "c": 5.075}, "sites": [["Mg", "4b", 0.2479, 0.171, 0], ["Ga", "2a", 0, 0.3542, 0.4933], ["P", "2a", 0, 0.6644, 0.9904], ["N", "2a", 0, 0.3924, 0.1112], ["N", "2a", 0, 0.6553, 0.667], ["N", "4b", 0.2226, 0.8126, 0.089]], "relaxed_in": "r²SCAN", "starting_structure": "a calculated one from the Alexandria database"}, "ground_state": {"method": "r²SCAN", "program": "our DFT code", "energy_above_hull_meV_per_atom": 34, "magnetic_order": "none"}, "notes_on_the_results": {"notes": ["VASP then ran HSE06 on five of the defect's structures and on the perfect cell, with the atoms held. Those are the states that were stable in r²SCAN or might become so, and the hybrid hasn't tested any other charge. The valence-band top is the perfect cell's highest level, moved by r²SCAN's step from its k-point to the true top, and the gap of 4.0 eV is HSE06's by our DFT code.", "The study in r²SCAN has these doubts. A separate search, for the crystal's doping limits, found this defect lower, with a formation energy at the valence-band top of 15.91 eV at a charge of −3 and 19.89 eV at −4. So which charges are stable isn't settled, nor is any level or energy that this undercuts. The hybrid ran only on its structures, so a level beside a charge of −1, −2, −3 and −4 isn't settled here either.", "As the Fermi level rises through the gap, the defect's charge seems to go from +2 to +1, then 0, then −1, then −2. (+2/+1) lies 0.59 eV above the valence-band top and 3.46 eV below the conduction-band bottom. (+1/0) lies 1.13 eV above the valence-band top and 2.92 eV below the conduction-band bottom. (0/−1) isn't settled, and came out 1.96 eV above the valence-band top and 2.09 eV below the conduction-band bottom. (−1/−2) isn't settled, and came out 3.22 eV above the valence-band top and 0.83 eV below the conduction-band bottom.", "Counting from the valence-band top, the study from r²SCAN's energies, in the same gap, has (+2/+1) at 0.77 eV; (+1/0) at 0.92 eV; (0/−1) at 2.13 eV; (−1/−2) at 3.20 eV. Not all of that study's levels are settled.", "At a charge of +2, it has 3 N at 1.36 to 1.40 Å, where Ga had 4 N at 1.91 to 2.01 Å (of which 1 N is now 2.99 Å away), and lies 0.6 Å off the site. At a charge of +1, with one unpaired electron and 56% of the atoms' spin on one N, it has 3 N at 1.44 Å, where Ga had 4 N at 1.91 to 2.01 Å (of which 1 N is now 2.99 Å away), and lies 0.6 Å off the site. At a charge of 0, it has 2 N at 1.38 Å, where Ga had 4 N at 1.91 to 2.01 Å (of which 2 N are now 2.58 Å away), and lies 0.4 Å off the site. At a charge of −1, with one unpaired electron and 67% of the atoms' spin on one N, it has 2 N at 1.44 Å, where Ga had 4 N at 1.91 to 2.01 Å (of which 2 N are now 2.94 to 3.14 Å away), and lies 0.9 Å off the site. At a charge of −2, it has 2 N at 1.48 to 1.62 Å, where Ga had 4 N at 1.91 to 2.01 Å (of which 2 N are now 2.90 to 3.19 Å away), and lies 0.8 Å off the site, and one N atom has moved 0.8 Å away from the defect's site.", "At a charge of 0, HSE06 leaves a force of 1.3 eV/Å, net of any in the perfect cell, on an atom, so that state might gain up to some tenths of an eV by relaxing.", "HSE06 often makes so wide a gap too narrow, by a few tenths of an eV or, in the widest, by over 2 eV, so levels may lie further from one edge or both than is given, and one just inside the true gap may be missed."]}, "run_times": {"this_property": ["Our DFT code, r²SCAN single point (16 atoms, 54 k-points): 19 s on 4 vCPUs (Intel Xeon Platinum 8375C).", "Our DFT code, HSE06 single point with band energies (16 atoms, 36 k-points, bands at 1 k-point): 40 s on 16 vCPUs (AMD EPYC).", "Our DFT code, r²SCAN single point with band energies (16 atoms, 108 k-points, bands at 4 k-points): 10 s on 4 vCPUs (Intel Xeon 6975P-C).", "Our DFT code, r²SCAN DFPT Γ-point phonons, permittivity and Born charges with their ground state (16 atoms, 54 k-points, further k-points of its own for the field's response): 47 s on 16 vCPUs (AMD EPYC).", "pydefect, finite-size charge corrections, 23 runs: 2 to 3 s each on 4 vCPUs, summing to 59 s.", "Its runs, timed or not, include those on the perfect crystal, and the semilocal search for the defect's structures."]}}